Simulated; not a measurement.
{"material": "amorphous SiO₂/largely crystalline HfO₂ with an oxide layer of 50% B and 50% Dy", "family": "dipole layers between amorphous silica and largely crystalline hafnia", "design": {"dopant": "B", "codopant": "Dy", "share": 50}, "added_cations_1e14_per_cm2": {"B": 3.63, "Dy": 3.63}, "method": "Learned potentials made this structure. NEP89 quenched the two films, and PET-MAD relaxed them, and then, with every mass set to 25 u, melted the middle of the stack at 5000 K, held it at 3200 K for 4.5 ps, cooled it to 1400 K in 9 ps and then to 100 K, and relaxed it. r²SCAN in our DFT code at 500 eV (PAW, Γ point, dipole correction) then relaxed it for up to 12 steps, towards 0.12 eV/Å. Atoms tagged 0 stayed where the potentials put them, and those tagged 2 moved as one body. The undoped stacks' and crystalline oxides' values were calculated beforehand in our DFT code, with the same PAW files. A threshold shift is the vacuum step of a blank, which is the same stack with a layer of HfO₂, less this stack's. The learned potential is poor for open 4f shells, so it melted Y in place of Dy, and only the DFT relaxation tells the two apart. There Dy is trivalent, with its 4f electrons held in the core, so their levels are left out of the gap.", "check_against_measurements": "This method missed its check: for six elements, differences between mean shifts were 0.32 V off, where 0.25 was allowed and predicting no change gives 0.44. That supports a large change's direction, and not its size. The other quantities are unchecked. No measured shift was compared for B. Measured with Dy alone, in other stacks: about −0.25 V from a 1 nm cap, of which an unknown share reached the interface (Van Elshocht et al., Journal of Vacuum Science and Technology B 27, 209, 2009).", "limits": "There is no silicon channel, gate metal or fixed charge, and the layer was put at the interface by hand. The potentials have no explicit long-range electrostatics. PET-MAD's energies favour large dipoles more than r²SCAN's do, so it probably exaggerates differences between layers. The slab's free faces can set its gap. The melt's height is fixed by an assumed volume for each oxide, which the added thickness mostly repeats.", "note": "This is one small glass. Its step scatters from glass to glass by 0.6 to 1.2 V, depending on the layer, so only the mean of many is a prediction. A state's shares are as our DFT code divides it among the atoms, and another division would give other shares.", "caution": "Some of these results are doubtful; see the notes after them.", "zero_of_the_shifts": "The blank only adds HfO₂ to HfO₂, which should shift nothing, yet its vacuum step lies 0.26 ± 0.05 V from that of the stack with no layer, for an unknown cause. So the zero of these shifts is unsure by about that much, and those from the blank were mostly more negative than the measured ones.", "threshold_shift_of_all_cells_V": {"mean": -0.361, "standard_error": 0.077, "cells": 128, "mean_from_the_stack_with_no_layer": -0.097}, "r2SCAN": {"vacuum_step_hafnia_less_silica_eV": -1.576, "slab_gap_eV": 4.387, "highest_filled_state_shares": {"O": 0.95, "Si": 0.0, "Hf": 0.02, "Dy": 0.01, "B": 0.02}, "lowest_empty_state_shares": {"O": 0.4, "Si": 0.0, "Hf": 0.6, "Dy": 0.0, "B": 0.0}, "threshold_shift_V": 0.474, "largest_force_left_eV_per_angstrom": 0.076, "dopants": {"B": {"effective_coordination_number": 2.96, "oxygen_bond_angstrom": 1.373, "share_of_its_oxygens_on_Si": 0.25, "share_of_its_oxygens_on_Hf": 0.5}, "Dy": {"effective_coordination_number": 5.04, "oxygen_bond_angstrom": 2.253, "share_of_its_oxygens_on_Si": 0.26, "share_of_its_oxygens_on_Hf": 0.63}}, "Si_O_Si_bridges": 44, "oxygens_on_one_Si": 8, "O_O_bonds": 0}, "structure_from_the_learned_potentials": {"cell_angstrom": [10.5, 10.5, 29.0], "elements": "O Si O Si O O Si Si O Si O Si O O O O Si O O O O Si Si O O O Si O O O O O Si O O O O Si O O O O Si O O Si Si Si O O O Si O O Si O O O O O O Si Si O O O O O Si Si Si Si O O O O O Hf O Hf O Hf O O O O Hf O O O Hf O O O Hf Hf O O O O O Hf O O O Hf O O O O O Hf Hf Hf Hf Hf Hf O O Hf O O O O Hf Hf O Hf O O Hf O Hf O O O O Hf Hf Hf O O O O O O Dy B O O Dy Dy B B O O B O O O O O Dy O", "tags": "11000111100000111010100001100110101010001001010000001100100111111111110012121112111122121221121111122122122212211212212221221212222211112212121111111111111111111111", "positions_angstrom": [[5.426, 2.648, 14.293], [7.824, 3.122, 11.119], [5.775, 4.204, 5.61], [0.482, 7.724, 6.254], [7.397, 4.171, 7.62], [2.95, 3.685, 9.984], [5.829, 10.059, 11.227], [4.865, 3.87, 15.357], [6.563, 3.244, 12.121], [7.151, 4.893, 6.173], [1.87, 5.605, 8.489], [2.647, 4.184, 8.499], [4.549, 8.046, 6.511], [10.038, 4.964, 7.485], [7.148, 2.631, 9.724], [6.025, 6.197, 11.341], [5.744, 6.989, 9.965], [0.224, 9.252, 5.709], [7.255, 7.721, 9.82], [6.677, 8.81, 7.624], [6.228, 8.718, 12.097], [1.114, 0.074, 6.162], [10.056, 5.0, 5.854], [2.691, 8.866, 8.414], [0.391, 0.531, 7.53], [1.837, 4.448, 12.216], [2.505, 3.195, 11.446], [0.072, 7.45, 7.829], [1.223, 1.496, 5.38], [10.248, 6.11, 10.063], [1.318, 2.111, 11.268], [8.544, 4.627, 5.349], [3.305, 8.926, 9.976], [0.797, 4.043, 5.373], [3.856, 2.64, 12.159], [3.434, 2.932, 5.665], [6.935, 10.212, 10.017], [5.918, 7.465, 7.142], [4.088, 4.281, 7.764], [10.306, 6.548, 5.371], [8.641, 0.308, 15.364], [8.363, 1.619, 7.715], [0.286, 5.98, 8.51], [8.451, 4.585, 10.927], [2.669, 10.062, 6.215], [6.812, 7.188, 12.421], [9.507, 0.617, 8.337], [7.537, 9.067, 8.97], [5.611, 6.534, 8.435], [2.092, 7.518, 6.202], [8.942, 9.605, 8.442], [4.738, 3.371, 6.567], [9.017, 2.198, 11.781], [9.966, 1.11, 9.772], [7.131, 2.637, 8.105], [1.788, 3.089, 7.627], [8.444, 6.975, 12.123], [5.706, 2.26, 7.338], [6.842, 6.506, 6.205], [6.473, 6.721, 13.909], [4.383, 10.086, 10.435], [10.366, 1.387, 11.288], [1.287, 9.402, 12.429], [0.615, 8.132, 13.089], [2.468, 8.785, 15.704], [4.256, 7.626, 10.2], [4.867, 2.898, 16.692], [5.774, 0.791, 12.303], [5.354, 2.329, 12.661], [9.372, 5.809, 11.422], [1.808, 2.898, 5.989], [3.081, 8.616, 6.849], [3.844, 0.137, 17.865], [2.026, 9.032, 23.647], [9.68, 3.007, 18.888], [5.527, 9.03, 23.643], [5.574, 7.914, 19.57], [0.181, 6.681, 19.571], [9.068, 8.039, 19.838], [3.777, 2.632, 23.209], [2.177, 2.619, 19.222], [3.689, 1.393, 19.503], [6.816, 0.295, 17.744], [7.547, 8.253, 17.842], [3.78, 4.102, 21.818], [7.279, 4.1, 21.827], [5.629, 4.24, 18.153], [2.035, 6.589, 23.591], [3.339, 8.126, 18.211], [0.276, 4.105, 21.83], [7.276, 2.628, 23.213], [8.134, 8.44, 14.905], [1.287, 6.119, 15.9], [9.026, 6.588, 23.598], [3.857, 6.641, 19.493], [0.451, 1.696, 19.506], [3.65, 4.765, 14.913], [0.489, 3.868, 16.509], [2.022, 5.883, 19.99], [2.03, 3.78, 23.639], [7.281, 1.375, 21.627], [5.443, 9.178, 18.034], [3.785, 6.63, 21.632], [0.269, 1.379, 21.632], [8.796, 5.829, 15.857], [5.529, 5.219, 22.115], [0.274, 9.35, 21.833], [7.28, 6.628, 21.636], [7.276, 5.561, 17.965], [3.775, 9.35, 21.826], [9.025, 3.779, 23.647], [8.938, 4.201, 17.429], [7.059, 6.816, 15.841], [3.778, 7.881, 23.219], [2.008, 9.706, 17.6], [0.276, 7.883, 23.226], [9.027, 5.22, 22.122], [2.066, 0.099, 19.954], [5.528, 1.336, 23.579], [7.277, 7.88, 23.223], [3.776, 1.375, 21.627], [8.883, 0.331, 19.813], [7.279, 9.347, 21.828], [5.528, 6.586, 23.592], [9.318, 9.36, 18.326], [0.275, 2.632, 23.217], [5.304, 2.678, 19.484], [5.528, 10.464, 22.11], [0.279, 6.631, 21.641], [9.025, 9.031, 23.651], [2.025, 10.467, 22.116], [5.524, 3.778, 23.639], [7.392, 6.864, 19.523], [0.652, 8.405, 18.527], [7.281, 2.923, 18.0], [9.005, 5.527, 20.022], [2.025, 1.34, 23.583], [9.025, 10.468, 22.116], [7.054, 1.434, 19.447], [2.03, 5.221, 22.117], [0.05, 5.622, 17.872], [9.023, 1.337, 23.59], [0.293, 0.442, 17.932], [5.557, 5.403, 19.967], [6.029, 4.909, 15.919], [0.429, 3.24, 13.714], [0.052, 2.002, 15.378], [0.682, 4.294, 12.952], [4.008, 5.485, 17.853], [1.741, 0.444, 15.746], [3.467, 6.674, 16.032], [6.964, 1.716, 16.036], [2.184, 9.92, 14.946], [8.844, 9.462, 15.492], [9.887, 8.977, 16.292], [10.246, 5.36, 12.762], [0.722, 5.186, 16.717], [8.656, 2.95, 15.881], [5.54, 0.132, 19.973], [2.307, 10.02, 13.581], [2.067, 9.074, 11.017], [5.357, 7.926, 16.439], [10.134, 7.103, 14.648], [0.117, 0.044, 12.157]]}, "structure_after_r2SCAN": {"cell_angstrom": [10.5, 10.5, 29.0], "elements": "O Si O Si O O Si Si O Si O Si O O O O Si O O O O Si Si O O O Si O O O O O Si O O O O Si O O O O Si O O Si Si Si O O O Si O O Si O O O O O O Si Si O O O O O Si Si Si Si O O O O O Hf O Hf O Hf O O O O Hf O O O Hf O O O Hf Hf O O O O O Hf O O O Hf O O O O O Hf Hf Hf Hf Hf Hf O O Hf O O O O Hf Hf O Hf O O Hf O Hf O O O O Hf Hf Hf O O O O O O Dy B O O Dy Dy B B O O B O O O O O Dy O", "tags": "11000111100000111010100001100110101010001001010000001100100111111111110012121112111122121221121111122122122212211212212221221212222211112212121111111111111111111111", "positions_angstrom": [[5.323, 2.546, 14.199], [7.777, 3.099, 11.107], [5.775, 4.204, 5.61], [0.482, 7.724, 6.254], [7.397, 4.171, 7.62], [2.946, 3.679, 9.973], [5.806, 10.02, 11.196], [4.679, 3.777, 15.185], [6.496, 3.223, 12.084], [7.151, 4.893, 6.173], [1.87, 5.605, 8.489], [2.647, 4.184, 8.499], [4.549, 8.046, 6.511], [10.038, 4.964, 7.485], [7.113, 2.604, 9.716], [6.008, 6.142, 11.282], [5.739, 6.992, 9.95], [0.224, 9.252, 5.709], [7.262, 7.716, 9.818], [6.677, 8.81, 7.624], [6.19, 8.669, 12.048], [1.114, 0.074, 6.162], [10.056, 5.0, 5.854], [2.691, 8.866, 8.414], [0.391, 0.531, 7.53], [1.834, 4.41, 12.204], [2.473, 3.159, 11.409], [0.072, 7.45, 7.829], [1.223, 1.496, 5.38], [10.213, 6.093, 10.049], [1.267, 2.109, 11.203], [8.544, 4.627, 5.349], [3.291, 8.919, 9.953], [0.797, 4.043, 5.373], [3.804, 2.527, 12.079], [3.434, 2.932, 5.665], [6.91, 10.201, 9.997], [5.918, 7.465, 7.142], [4.088, 4.281, 7.764], [10.306, 6.548, 5.371], [8.484, 0.23, 15.125], [8.363, 1.619, 7.715], [0.286, 5.98, 8.51], [8.419, 4.549, 10.892], [2.669, 10.062, 6.215], [6.74, 7.131, 12.391], [9.507, 0.617, 8.337], [7.537, 9.067, 8.97], [5.611, 6.534, 8.435], [2.092, 7.518, 6.202], [8.942, 9.605, 8.442], [4.738, 3.371, 6.567], [8.949, 2.166, 11.779], [9.931, 1.117, 9.771], [7.131, 2.637, 8.105], [1.788, 3.089, 7.627], [8.388, 6.891, 12.162], [5.706, 2.26, 7.338], [6.842, 6.506, 6.205], [6.255, 6.646, 13.823], [4.354, 10.08, 10.427], [10.318, 1.393, 11.284], [1.214, 9.357, 12.3], [0.496, 8.088, 12.898], [2.329, 8.67, 15.51], [4.252, 7.63, 10.197], [4.593, 2.856, 16.539], [5.78, 0.741, 12.276], [5.304, 2.264, 12.573], [9.333, 5.769, 11.396], [1.808, 2.898, 5.989], [3.081, 8.616, 6.849], [3.695, 0.135, 17.569], [1.846, 9.022, 23.342], [9.463, 2.974, 18.67], [5.346, 9.02, 23.337], [5.427, 7.89, 19.287], [0.011, 6.659, 19.272], [8.891, 8.03, 19.547], [3.597, 2.622, 22.904], [1.996, 2.604, 18.938], [3.527, 1.402, 19.189], [6.693, 0.238, 17.486], [7.415, 8.186, 17.52], [3.599, 4.092, 21.513], [7.098, 4.091, 21.522], [5.448, 4.216, 17.904], [1.855, 6.579, 23.286], [3.181, 8.168, 18.029], [0.096, 4.095, 21.525], [7.096, 2.618, 22.908], [7.991, 8.354, 14.671], [1.169, 5.996, 15.636], [8.846, 6.578, 23.293], [3.68, 6.63, 19.204], [0.272, 1.68, 19.214], [3.502, 4.653, 14.629], [0.368, 3.764, 16.324], [1.846, 5.868, 19.691], [1.85, 3.771, 23.333], [7.1, 1.366, 21.322], [5.243, 9.163, 17.776], [3.605, 6.62, 21.327], [0.089, 1.369, 21.327], [8.641, 5.745, 15.614], [5.349, 5.209, 21.81], [0.094, 9.34, 21.528], [7.099, 6.618, 21.331], [7.104, 5.543, 17.692], [3.595, 9.34, 21.521], [8.844, 3.769, 23.341], [8.769, 4.159, 17.167], [6.925, 6.775, 15.718], [3.598, 7.871, 22.914], [1.848, 9.68, 17.378], [0.096, 7.874, 22.921], [8.846, 5.21, 21.817], [1.898, 0.082, 19.622], [5.348, 1.326, 23.274], [7.096, 7.87, 22.918], [3.595, 1.365, 21.322], [8.725, 0.299, 19.531], [7.098, 9.338, 21.523], [5.348, 6.576, 23.287], [9.139, 9.344, 18.036], [0.095, 2.622, 22.912], [5.153, 2.651, 19.243], [5.347, 10.454, 21.804], [0.098, 6.621, 21.336], [8.844, 9.021, 23.346], [1.845, 10.457, 21.81], [5.344, 3.768, 23.334], [7.23, 6.854, 19.24], [0.472, 8.389, 18.259], [7.097, 2.895, 17.714], [8.83, 5.511, 19.718], [1.845, 1.33, 23.278], [8.845, 10.458, 21.811], [6.892, 1.411, 19.163], [1.849, 5.211, 21.811], [-0.106, 5.58, 17.592], [8.842, 1.327, 23.284], [0.098, 0.452, 17.608], [5.379, 5.384, 19.68], [5.838, 4.82, 15.745], [0.367, 3.15, 13.594], [-0.056, 1.887, 15.231], [0.656, 4.234, 12.894], [3.835, 5.489, 17.565], [1.65, 0.35, 15.512], [3.357, 6.575, 15.695], [6.848, 1.648, 15.785], [2.112, 9.808, 14.753], [8.703, 9.388, 15.231], [9.766, 8.915, 16.012], [10.226, 5.305, 12.711], [0.597, 5.089, 16.477], [8.541, 2.867, 15.656], [5.364, 0.114, 19.676], [2.312, 9.892, 13.402], [1.99, 9.062, 10.898], [5.174, 7.875, 16.222], [10.008, 7.045, 14.461], [0.075, 0.051, 12.147]]}, "notes_on_the_results": {"known_limit": "Where our DFT code holds a lanthanide's 4f shell in the core, it uses pslibrary's PAW files with an added f projector. That projector was set by agreement with VASP, so a repeat in VASP isn't wholly independent. "}, "run_times": ["melt and quench of 2 cells with the learned potential PET-MAD, 64 runs (164 atoms): 2,063 to 5,415 s each on 4 vCPUs (AMD EPYC, Intel Xeon).", "r²SCAN relaxation in our DFT code, 128 runs (164 atoms): 121 to 945 s each on 16 vCPUs (AMD EPYC, Intel Xeon).", "HSE06 single point in our DFT code, 4 runs (164 atoms): 488 to 1,310 s each on 16 vCPUs (AMD EPYC, Intel Xeon)."]}